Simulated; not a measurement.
{"formula": "TiFeCoGe", "space_group": "F-43m", "property": "altermagnetism and spin splitting", "method": {"name": "r²SCAN", "program": "dft", "known_error": "Its classing of a given order agreed with a second analysis for all 137 antiferromagnets in our tests, so it is as sure as the calculated order and structure."}, "notes": ["The remaining notes are on the crystal's structure and ground state.", "r²SCAN puts the magnetic metals Cr, Fe and Co too low in energy beside many of their compounds, so one that has been made can seem unstable, most of all where that element is among its competing phases.", "r²SCAN can give a metal moments that are too large, or that the real one lacks, and can choose the wrong order."], "caution": "The crystal's structure or ground state is in some doubt; see the notes after the results.", "values": {"is_altermagnet": false, "largest_spin_moment_within_a_sphere_μB": 1.45}, "structure": {"cell": {"a": 5.806}, "sites": [["Ti", "4a", 0, 0, 0], ["Fe", "4c", 0.25, 0.25, 0.25], ["Co", "4d", 0.75, 0.75, 0.75], ["Ge", "4b", 0.5, 0.5, 0.5]], "relaxed_in": "r²SCAN", "starting_structure": "a calculated one from the Materials Project"}, "ground_state": {"method": "r²SCAN", "program": "dft", "energy_above_hull_meV_per_atom": 82, "magnetic_order": "antiferromagnetic"}, "notes_on_the_results": {"notes": ["In the calculated order, spins are opposed in 1/3 of the Co–Fe pairs at 2.90 Å and in 2/3 of the Co–Co pairs at 4.11 Å. The real crystal's pattern can be another.", "It isn't an altermagnet, since a translation takes one spin's atoms to the other's, which makes the two spins' bands the same at every k-point. None of the orders that were searched is one.", "The remaining notes are on the crystal's structure and ground state.", "In its magnetic order, a distortion strains the crystal by up to 2.8%, which is averaged out in the structure that is given."]}}